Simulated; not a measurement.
{"formula": "Li3W(PO4)2", "space_group": "C2/m", "property": "relaxed structure and formation energy", "method": {"name": "r²SCAN+U (U = 3 eV on W)", "program": "dft", "known_error": "On oxides and halides with a U in our tests, it missed measured formation enthalpies by 0.03 eV per atom and volumes by 1% on average. Its competing phases and elements may have used any of our builds. Put on one zero, their energies agreed within 0.13 meV per atom in nine of ten, but about one magnetic run in fifty ended in another state."}, "notes": ["The values with spin–orbit coupling rest on a further run, with no atom moved and the spins started along c. All the others leave it out.", "The hull is built from a list of measured and predicted phases of these elements, in the same method. Most of those were relaxed by a learned potential and then loosely by DFT, which in a few left the potential's cell as it was.", "The energies of the metals with a U, and of O₂, F₂ and Cl₂, each have a shift that is fitted to measured formation enthalpies.", "A label such as Li1 counts that element's sites, in the structure's order.", "The formation energy is relative to bcc Li, W's fitted energy, black P (measured enthalpies usually start from red P or else from white P, which lies higher) and O₂'s fitted energy.", "Its gap is called direct or indirect in the zone of the magnetic cell, which is twice as large as the crystal's primitive cell and folds its bands.", "The formation energy isn't corrected for spin–orbit coupling.", "The gap in r²SCAN+U may be too narrow, but a U on Mo or W can also open a gap in a crystal that is really a metal.", "The magnetic orders were compared without spin–orbit coupling, which is strong on W, and can change which is lowest.", "r²SCAN+U can choose the wrong magnetic order, or give one to a crystal that really has none."], "caution": "Some of these results are doubtful; see the notes after them.", "values": {"formation_energy_eV_per_atom": -2.438, "energy_above_hull_meV_per_atom": 31, "band_gap_eV": 4.54, "gap_is_direct": false, "least_direct_gap_eV": 4.62, "density_g_per_cm3": 4.63, "volume_Å3_per_atom": 10.11, "magnetic_order": "antiferromagnetic", "kind_of_order_is_decided_in_this_method": true, "net_moment_μB_per_formula_unit": 0.0, "band_gap_with_spin_orbit_eV": 4.44, "dimensions_of_bonding": 3, "is_polar": false, "nearest_neighbours_Å": {"P–O": 1.5, "Li–O": 1.92, "W–O": 2.13}, "neighbours": {"Li1": "6 O (2 at 2.07 and 4 at 2.22 Å) [LiO₆ octahedron]", "Li2": "4 O (1 at 1.92, 1 at 1.98 and 2 at 2.08 Å) [LiO₄, with angles of 73, 99, 115 and 137°]", "W": "6 O (2 at 2.13 and 4 at 2.15 Å) [WO₆ octahedron, angles 85 to 95°]", "P": "4 O (1 at 1.50, 1 at 1.54 and 2 at 1.56 Å)", "O1": "1 P at 1.50 Å and 2 Li at 1.92 and 2.07 Å", "O2": "1 P at 1.54 Å, 1 Li at 1.98 Å and 1 W at 2.13 Å", "O3": "1 P at 1.56 Å, 2 Li at 2.08 and 2.22 Å and 1 W at 2.15 Å"}, "shortest_distances_of_other_pairs_Å": {"Li–W": 3.07, "Li–Li": 3.09}, "lowest_mixture_of_other_formulas": [{"formula": "Li3PO4", "space_group": "Pmn2_1", "share_of_atoms": 0.5, "formation_energy_eV_per_atom": -2.662, "structure_is_from": "the Materials Project"}, {"formula": "LiW2(PO4)3", "space_group": "P2_1/c", "share_of_atoms": 0.482, "formation_energy_eV_per_atom": -2.36, "structure_is_from": "the Materials Project"}, {"formula": "W", "share_of_atoms": 0.018}], "energy_above_that_mixture_meV_per_atom": 31}, "structure": {"cell": {"a": 8.342, "b": 5.529, "c": 6.136, "beta": 90.19}, "sites": [["Li", "2a", 0, 0, 0], ["Li", "4i", 0.3339, 0, 0.2196], ["W", "2c", 0, 0, 0.5], ["P", "4i", 0.3512, 0, 0.7376], ["O", "4i", 0.2425, 0, 0.9326], ["O", "4i", 0.2546, 0, 0.5227], ["O", "8j", 0.0332, 0.2771, 0.2589]], "relaxed_in": "r²SCAN+U (U = 3 eV on W)", "before_relaxation": {"source": "a calculated one from the Alexandria database", "space_group": "C2/m", "cell": {"a": 8.473, "b": 5.595, "c": 6.257, "beta": 90.22}, "sites": [["Li", "2a", 0, 0, 0], ["Li", "4i", 0.3347, 0, 0.2183], ["W", "2c", 0, 0, 0.5], ["P", "4i", 0.3509, 0, 0.7375], ["O", "4i", 0.2427, 0, 0.9301], ["O", "4i", 0.2554, 0, 0.5247], ["O", "8j", 0.0342, 0.2777, 0.2582]]}}, "notes_on_the_results": {"notes": ["DFT reaches this structure both by itself and after a learned potential has taken the relaxation's first steps. No distortion of lower symmetry was looked for, except any that an order of spins or orbitals brings, so the crystal may be unstable against one.", "Through its 6 O, Li1 shares edges with 2 W, and corners with 6 Li (Li–O–Li 102 to 103°) and 6 P. Through its 4 O, Li2 shares an edge with 1 P, and corners with 3 Li (Li–O–Li 102 to 103°), 3 W and 2 P. Through its 6 O, W shares edges with 2 Li, and corners with 6 Li and 6 P. Through its 4 O, P shares an edge with 1 Li, and corners with 5 Li and 3 W.", "Another structure of this formula, one from the Materials Project in space group P2_1/c, lies 5 meV per atom above the crystal, which counts as a tie, and has nearly the same volume.", "The lowest calculated mixture of competing phases rests on the fitted energy of W, with which that metal's compounds are usually off by 0.1 eV for each of its atoms, and seldom by over 0.3. Alloys and other metal-rich compounds of W are left out in r²SCAN+U, and one of them might lower the mixture.", "Occupations of the d shells' natural orbitals, out of 1 for each spin, with U = 3 eV on W: W, majority 0.99 × 3, 0.26, 0.25 and minority 0.23, 0.22, 0.09, 0.08, 0.06."]}, "run_times": {"relaxation_and_ground_state": ["The learned potential PET-MAD, first guess at the structure, which DFT may not use (14 atoms): 12 s on 4 vCPUs (AMD EPYC).", "r²SCAN+U single point, 11 runs: from 6 s (14 atoms, 48 k-points, light settings) to 22 s (28 atoms, 24 k-points, spin-polarised, light settings) on 4 vCPUs (Intel Xeon), summing to 2.8 min.", "r²SCAN+U single point, 5 runs (spin-polarised): from 5 s (28 atoms, 24 k-points, light settings) to 27 s (28 atoms, 144 k-points) on 16 vCPUs (Intel Xeon), summing to 62 s.", "r²SCAN+U relaxation, 2 runs (14 atoms, spin-polarised): 11 s (60 k-points, 8 steps) and 20 s (48 k-points, 6 steps) on 16 vCPUs (Intel Xeon).", "r²SCAN+U single point with band energies, 3 runs (28 atoms, spin-polarised): from 9 s (24 k-points, bands at 12 k-points) to 71 s (144 k-points, bands at 150 k-points) on 16 vCPUs (Intel Xeon), summing to 2.1 min.", "r²SCAN+U+SOC single point with band energies, 2 runs (28 atoms, 24 k-points): 56 s (bands at 12 k-points) and 66 s (with a search for the band edges over many further k-points) on 16 vCPUs (Intel Xeon).", "Together these used 1.7 vCPU-hours."]}}